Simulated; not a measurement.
{"formula": "TlCuSbSe3", "space_group": "P2_1/m", "property": "orbital make-up of the electronic states", "method": {"name": "r²SCAN+rVV10, with Löwdin's projections of the states", "program": "our DFT code", "known_error": "In our tests on 61 crystals, our DFT code and VASP agreed within 0.05 eV on a centre and 1 point on a share nine times in ten, but another choice of orbitals often changes a share by 10 to 60% of itself, and typically moves a centre by 0.1 eV, or by 0.3 for an early metal's d and 0.7 for a metal's p."}, "notes": ["Our DFT code projects the states on free atoms' orbitals, made orthogonal by Löwdin's method, and our own script averages over energy, so counts and shares are approximate.", "A shell's centre is the mean energy of the middle 80% of its filled states, over all its element's atoms, and its marks are the means around their 10% and 90% points. Its count includes its share of the bonds, so a formally empty shell has one too.", "Energies are from the Fermi level, and states are counted down to −12 eV, or −17 for Tl 6s, Tl 6p, Sb 5s, Sb 5p and Se 4p. A shell may have gaps between its marks, so its centre is a mean and needn't be a level. Weight in a distant band can pull a mark far out, and the centre too.", "Densities of states are of both spins, and are converged to about 5%, except beside narrow peaks and in dips. Those at the Fermi level are averaged over about 0.1 eV, so beside a steep edge they take in its tail.", "The rest of the states lies in shells that aren't named, such as most elements' outer s, or in no orbital, as between the atoms. Most metals' empty p shells aren't projected on, so their neighbours' counts and shares take in part of that weight.", "These states are calculated without spin–orbit coupling, which would split Sb 5p, Se 4p and Tl 6p."], "structure": {"cell": {"a": 9.004, "b": 3.949, "c": 9.072, "beta": 107.05}, "sites": [["Tl", "2e", 0.1905, 0.25, 0.2326], ["Cu", "2e", 0.0716, 0.25, 0.5718], ["Sb", "2e", 0.669, 0.25, 0.1449], ["Se", "2e", 0.1127, 0.25, 0.8579], ["Se", "2e", 0.5448, 0.25, 0.823], ["Se", "2e", 0.7872, 0.25, 0.4693]], "relaxed_in": "r²SCAN+rVV10", "starting_structure": "a calculated one from the Alexandria database"}, "values": {"filled_shells": {"Tl 6s": {"electrons_per_atom": 1.9, "centre_eV": -4.77, "lower_mark_eV": -6.3, "upper_mark_eV": -1.3}, "Tl 6p": {"electrons_per_atom": 1.1, "centre_eV": null, "lower_mark_eV": null, "upper_mark_eV": -0.7}, "Cu 3d": {"electrons_per_atom": 9.7, "centre_eV": -2.37, "lower_mark_eV": -3.8, "upper_mark_eV": -0.9}, "Sb 5s": {"electrons_per_atom": 1.8, "centre_eV": -8.69, "lower_mark_eV": -13.3, "upper_mark_eV": -1.1}, "Sb 5p": {"electrons_per_atom": 2.5, "centre_eV": null, "lower_mark_eV": null, "upper_mark_eV": -2.3}, "Se 4p": {"electrons_per_atom": 4.5, "centre_eV": -2.86, "lower_mark_eV": -5.8, "upper_mark_eV": -0.6}}, "states_at_the_fermi_level_per_eV_per_atom": 0.4, "mean_states_per_eV_per_atom_in_ranges_from_the_fermi_level": {"−1.5 to 0 eV": 0.69, "−0.3 to 0 eV": 0.49, "0 to 0.3 eV": 0.36, "0 to 1.5 eV": 0.12}, "shares_at_the_fermi_level_percent": {"Se 4p": 62, "Cu 3d": 14, "Sb 5s": 12, "Tl 6p": 4, "Tl 6s": 3, "Sb 5p": 2, "the rest": 3}, "states_at_the_fermi_level_per_eV_per_atom_of_its_element": {"Tl 6s": 0.078, "Tl 6p": 0.091, "Cu 3d": 0.34, "Sb 5s": 0.28, "Sb 5p": 0.044, "Se 4p": 0.5}}, "ground_state": {"method": "r²SCAN+rVV10", "program": "our DFT code", "energy_above_hull_meV_per_atom": 28, "magnetic_order": "none"}, "notes_on_the_results": {"notes": ["Part of Tl 6p lies far down, among the s bands, which pull its lower mark down to −13.5 eV, and can pull its centre too, which comes out at −4.82 eV, so neither is given as a value.", "Part of Sb 5p lies far down, among the s bands, which pull its lower mark down to −12.2 eV, and can pull its centre too, which comes out at −4.78 eV, so neither is given as a value.", "Within 1.5 eV of the Fermi level the density of states, per eV and atom and averaged over about 0.1 eV, is highest (0.95) at −0.80 eV. Unaveraged, it is under 0.002, as in a gap or a very light band, from about +0.57 to +1.37 eV."]}, "run_times": {"this_property": ["Our DFT code, r²SCAN+rVV10 single point with density of states (12 atoms, 144 k-points, 1,088-point k-mesh for the density of states): 84 s on 16 vCPUs (Intel Xeon)."]}}